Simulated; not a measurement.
{"formula": "Ni2Ge3O8", "space_group": "C2/m", "property": "orbital make-up of the electronic states", "method": {"name": "r²SCAN+U (U = 2.4 eV on Ni), with Löwdin's projections of the states", "program": "our DFT code", "known_error": "In our tests on eleven compounds of Cr to Ni, VASP's U, which acts on other orbitals than our DFT code's, gave the d states 1 to 9 points more of the valence edge, in one made the lowest empty state another band's, and moved the d states' centre up by up to 0.4 eV and the anion's p down by up to 0.6 in the five where those were compared, while another choice of orbitals often changes a share by 10 to 60% of itself."}, "notes": ["Our DFT code projects the states on free atoms' orbitals, made orthogonal by Löwdin's method, and our own script averages over energy, so counts and shares are approximate.", "A shell's centre is the mean energy of the middle 80% of its filled states, over all its element's atoms, and its marks are the means around their 10% and 90% points. Its count includes its share of the bonds, so a formally empty shell has one too.", "What a shell has below the lowest energy that is counted, as in the 2s bands of N, O and F, is left out, so its count can be short.", "Energies are from the valence-band top, and states are counted down to −12 eV, or −17 for Ge 4s. A shell may have gaps between its marks, so its centre is a mean and needn't be a level. Weight in a distant band can pull a mark far out, and the centre too.", "The U lowers the filled states of the shell that it acts on and raises the empty ones, so these figures depend on its size.", "The shares of the highest filled and the lowest empty state are means over any states that are degenerate with them. Those within 0.3 eV can differ, since a flatter band nearby can outweigh that state.", "The rest of the states lies in shells that aren't named, such as most elements' outer s, or in no orbital, as between the atoms. At the lowest empty state it is so large that the named shells are a poor description. Most metals' empty p shells aren't projected on, so their neighbours' counts and shares take in part of that weight.", "The remaining notes are on the crystal's structure and ground state.", "In our tests on oxides of divalent Mn or Ni, the gap in r²SCAN with a U was mostly too narrow, by up to 1.8 eV.", "r²SCAN+U can choose the wrong magnetic order, or give one to a crystal that really has none."], "values": {"filled_shells": {"Ni 3d": {"electrons_per_atom": 8.2, "centre_eV": -2.67, "lower_mark_eV": -5.2, "upper_mark_eV": -0.9}, "Ge 4s": {"electrons_per_atom": 0.6, "centre_eV": -8.05, "lower_mark_eV": -8.9, "upper_mark_eV": -5.4}, "Ge 4p": {"electrons_per_atom": 0.9, "centre_eV": -5.02, "lower_mark_eV": -6.5, "upper_mark_eV": -2.7}, "O 2p": {"electrons_per_atom": 5.0, "centre_eV": -3.28, "lower_mark_eV": -6.8, "upper_mark_eV": -0.9}}, "shares_within_0.3_eV_of_the_valence_band_top_percent": {"O 2p": 76, "Ni 3d": 22, "the rest": 1}, "shares_within_0.3_eV_of_the_conduction_band_bottom_percent": {"Ni 3d": 34, "Ge 4s": 21, "O 2p": 9, "Ge 4p": 1, "the rest": 35}, "shares_of_the_highest_filled_state_percent": {"O 2p": 77, "Ni 3d": 22, "the rest": 1}, "shares_of_the_lowest_empty_state_percent": {"Ge 4s": 29, "Ni 3d": 13, "O 2p": 7, "the rest": 51}}, "structure": {"cell": {"a": 9.603, "b": 5.705, "c": 4.893, "beta": 97.6}, "sites": [["Ni", "4i", 0.2898, 0, 0.9388], ["Ge", "2a", 0, 0, 0], ["Ge", "4h", 0, 0.2592, 0.5], ["O", "4i", 0.1002, 0, 0.3523], ["O", "4i", 0.3939, 0, 0.6176], ["O", "8j", 0.1152, 0.2269, 0.853]], "relaxed_in": "r²SCAN+U (U = 2.4 eV on Ni)", "starting_structure": "a calculated one from the Alexandria database"}, "ground_state": {"method": "r²SCAN+U", "program": "our DFT code", "energy_above_hull_meV_per_atom": 78, "magnetic_order": "antiferromagnetic"}, "run_times": {"this_property": ["Our DFT code, r²SCAN+U single point with density of states (26 atoms, 75 k-points, 720-point k-mesh for the density of states, spin-polarised): 96 s on 16 vCPUs (AMD EPYC)."]}}